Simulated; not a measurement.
{"material": "amorphous SiO₂/largely crystalline HfO₂ with an oxide layer of 50% Al and 50% Ga", "family": "dipole layers between amorphous silica and largely crystalline hafnia", "design": {"dopant": "Ga", "codopant": "Al", "share": 50}, "added_cations_1e14_per_cm2": {"Al": 3.63, "Ga": 3.63}, "method": "Learned potentials made this structure. NEP89 quenched the two films, and PET-MAD relaxed them, and then, with every mass set to 25 u, melted the middle of the stack at 5000 K, held it at 3200 K for 4.5 ps, cooled it to 1400 K in 9 ps and then to 100 K, and relaxed it. r²SCAN at 500 eV (PAW, Γ point, dipole correction) then relaxed it for up to 12 steps, towards 0.12 eV/Å. Atoms tagged 0 stayed where the potentials put them, and those tagged 2 moved as one body. The undoped stacks' and crystalline oxides' values were calculated beforehand in the DFT code, with the same PAW files. A threshold shift is the vacuum step of a blank, which is the same stack with a layer of HfO₂, less this stack's.", "check_against_measurements": "This method missed its check: for six elements, differences between mean shifts were 0.32 V off, where 0.25 was allowed and predicting no change gives 0.44. That supports a large change's direction, and not its size. The other quantities are unchecked. Measured with Al alone, in other stacks: +40 mV for each 10¹⁴/cm² (Suarez-Segovia et al., IEEE Electron Device Letters), and +0.12 V for 0.56 nm of its oxide (Zheng et al., IEEE Transactions on Electron Devices, 2022). No measured shift was compared for Ga.", "limits": "There is no silicon channel, gate metal or fixed charge, and the layer was put at the interface by hand. The potentials have no explicit long-range electrostatics. PET-MAD's energies favour large dipoles more than r²SCAN's do, so it probably exaggerates differences between layers. The slab's free faces can set its gap. The melt's height is fixed by an assumed volume for each oxide, which the added thickness mostly repeats.", "note": "This is one small glass. Its step scatters from glass to glass by 0.6 to 1.2 V, depending on the layer, so only the mean of many is a prediction. A state's shares are as the DFT code divides it among the atoms, and another division would give other shares.", "zero_of_the_shifts": "The blank only adds HfO₂ to HfO₂, which should shift nothing, yet its vacuum step lies 0.26 ± 0.05 V from that of the stack with no layer, for an unknown cause. So the zero of these shifts is unsure by about that much, and those from the blank were mostly more negative than the measured ones.", "threshold_shift_of_all_cells_V": {"mean": 0.173, "standard_error": 0.076, "cells": 128, "mean_from_the_stack_with_no_layer": 0.437}, "r2SCAN": {"vacuum_step_hafnia_less_silica_eV": -1.763, "slab_gap_eV": 4.263, "highest_filled_state_shares": {"O": 0.95, "Si": 0.0, "Hf": 0.0, "Al": 0.0, "Ga": 0.05}, "lowest_empty_state_shares": {"O": 0.46, "Si": 0.01, "Hf": 0.43, "Al": 0.02, "Ga": 0.07}, "threshold_shift_V": -0.623, "largest_force_left_eV_per_angstrom": 0.075, "dopants": {"Al": {"effective_coordination_number": 3.9, "oxygen_bond_angstrom": 1.795, "share_of_its_oxygens_on_Si": 0.47, "share_of_its_oxygens_on_Hf": 0.53}, "Ga": {"effective_coordination_number": 4.18, "oxygen_bond_angstrom": 1.88, "share_of_its_oxygens_on_Si": 0.23, "share_of_its_oxygens_on_Hf": 0.62}}, "Si_O_Si_bridges": 42, "oxygens_on_one_Si": 12, "O_O_bonds": 0}, "structure_from_the_learned_potentials": {"cell_angstrom": [10.5, 10.5, 28.0], "elements": "O Si Si Si O O O Si O O O Si Si O Si O Si Si Si O Si O O Si O O O Si Si O O O O O Si O O Si O O Si O O O O Si O O Si O O O O Si O Si O O O Si Si O O Si O O O O O O O O Hf O O Hf O O O O Hf O O Hf Hf O Hf O O O Hf O Hf O O O O O Hf O Hf O O O Hf O O Hf O O Hf Hf O O Hf O O O O Hf Hf O O O O Hf O Hf O O Hf O O O Hf O O O Hf O Hf O O Hf O Al O Ga O O Ga Al O O O O O Ga O O Al Al O Ga", "tags": "11100011111001000110111001011001110001011000001100101011000001110010000121212211121221122211111221212111221211112122221122111122221211222222112111111111111111111111", "positions_angstrom": [[2.391, 4.65, 11.831], [3.799, 5.016, 11.113], [6.459, 7.337, 9.056], [1.159, 3.825, 5.806], [6.919, 7.622, 5.822], [6.469, 1.469, 6.043], [10.102, 4.013, 9.682], [9.349, 2.649, 10.208], [4.617, 10.338, 17.702], [7.719, 0.258, 11.102], [1.928, 8.488, 12.248], [8.874, 3.632, 6.131], [10.361, 4.846, 8.307], [9.644, 0.152, 16.39], [3.841, 4.795, 5.61], [1.033, 4.197, 7.393], [7.846, 0.888, 6.72], [7.17, 1.07, 9.768], [4.688, 9.84, 9.72], [4.77, 3.497, 5.211], [6.171, 3.635, 12.83], [7.492, 4.555, 12.551], [3.813, 9.51, 11.039], [8.081, 8.376, 6.706], [1.217, 0.791, 8.043], [6.544, 2.102, 12.492], [1.856, 8.238, 7.224], [4.933, 9.604, 14.025], [0.337, 0.078, 9.179], [8.982, 2.022, 6.425], [10.392, 9.069, 8.675], [1.437, 10.374, 17.496], [5.568, 8.517, 9.67], [9.706, 7.723, 15.208], [2.26, 1.358, 6.94], [3.602, 4.779, 7.209], [3.718, 9.927, 8.433], [7.163, 0.581, 12.616], [2.317, 4.683, 5.017], [5.847, 10.19, 12.857], [1.816, 4.785, 13.364], [7.567, 8.204, 8.265], [1.594, 2.268, 5.791], [10.159, 4.002, 5.18], [4.715, 6.122, 5.288], [6.066, 3.047, 6.094], [3.821, 6.696, 11.221], [5.56, 0.728, 9.762], [0.318, 7.854, 7.699], [0.245, 6.421, 8.473], [0.974, 10.304, 10.642], [8.157, 9.908, 6.164], [0.953, 0.54, 13.155], [4.162, 3.597, 8.151], [7.72, 2.614, 9.953], [3.49, 8.168, 11.916], [7.372, 3.883, 5.57], [3.384, 2.216, 7.752], [7.768, 0.681, 8.306], [3.17, 9.232, 7.057], [5.41, 7.195, 6.298], [3.942, 4.25, 9.659], [7.048, 6.499, 10.314], [0.794, 9.663, 12.101], [5.585, 6.609, 7.813], [2.811, 0.039, 6.164], [9.665, 2.445, 11.752], [9.612, 7.793, 6.578], [8.996, 4.578, 7.454], [4.389, 8.449, 6.366], [5.712, 3.369, 7.666], [9.425, 6.188, 12.651], [4.252, 10.445, 22.554], [7.059, 7.327, 13.585], [5.724, 10.446, 21.169], [2.953, 0.058, 18.867], [2.959, 8.702, 22.926], [8.244, 6.944, 20.975], [4.33, 1.833, 19.209], [6.982, 8.619, 19.261], [0.466, 1.74, 17.342], [8.247, 3.445, 20.976], [1.512, 9.103, 15.112], [4.252, 3.446, 22.557], [6.836, 5.198, 21.46], [2.204, 8.722, 19.384], [7.64, 3.371, 15.699], [5.719, 6.946, 21.167], [0.153, 1.695, 22.977], [0.152, 8.697, 22.979], [3.797, 2.561, 15.042], [8.4, 5.167, 15.112], [8.295, 3.477, 18.813], [7.128, 1.638, 19.31], [9.453, 5.305, 18.377], [2.998, 10.446, 20.968], [5.4, 8.694, 22.982], [9.54, 8.578, 18.423], [9.504, 3.445, 22.557], [4.311, 7.667, 17.706], [1.585, 5.2, 21.455], [4.162, 2.738, 16.904], [3.811, 0.361, 14.374], [1.852, 1.704, 15.454], [1.589, 1.697, 21.454], [0.468, 6.949, 21.164], [7.196, 5.228, 19.387], [6.839, 1.696, 21.462], [6.754, 3.476, 17.528], [9.655, 1.509, 18.918], [5.856, 8.703, 17.286], [8.178, 6.897, 18.802], [5.724, 3.446, 21.17], [7.349, 7.253, 16.907], [1.588, 8.698, 21.452], [0.473, 10.447, 21.163], [0.15, 5.197, 22.979], [5.397, 5.197, 22.983], [8.173, 0.256, 13.842], [3.144, 3.48, 18.784], [9.502, 6.946, 22.556], [8.25, 10.44, 20.976], [4.096, 5.154, 18.706], [1.33, 6.916, 17.382], [4.996, 4.349, 11.988], [8.579, 10.33, 18.873], [2.996, 3.448, 20.972], [9.507, 10.443, 22.556], [8.21, 5.198, 22.93], [8.213, 1.698, 22.931], [0.394, 8.712, 16.664], [2.956, 5.202, 22.926], [1.446, 3.604, 17.393], [1.766, 1.731, 19.193], [6.837, 8.696, 21.46], [2.992, 6.955, 20.97], [0.471, 3.448, 21.164], [2.96, 1.699, 22.925], [4.249, 6.948, 22.555], [5.4, 1.696, 22.982], [2.956, 6.832, 18.824], [6.709, 1.553, 15.773], [8.21, 8.695, 22.933], [5.765, 1.578, 17.783], [1.68, 5.175, 19.394], [2.016, 0.161, 14.633], [7.279, 10.331, 17.327], [0.664, 5.222, 17.809], [2.934, 4.133, 14.348], [9.84, 1.306, 9.458], [7.602, 6.462, 12.08], [10.338, 2.069, 13.279], [1.315, 6.237, 13.792], [5.726, 3.569, 14.418], [8.983, 2.702, 14.291], [10.046, 8.827, 12.603], [9.23, 2.996, 16.981], [7.967, 6.973, 15.116], [5.766, 9.225, 15.35], [4.188, 8.32, 13.377], [10.481, 7.38, 13.544], [7.998, 0.311, 15.618], [0.524, 3.765, 13.468], [9.211, 4.521, 13.478]]}, "structure_after_r2SCAN": {"cell_angstrom": [10.5, 10.5, 28.0], "elements": "O Si Si Si O O O Si O O O Si Si O Si O Si Si Si O Si O O Si O O O Si Si O O O O O Si O O Si O O Si O O O O Si O O Si O O O O Si O Si O O O Si Si O O Si O O O O O O O O Hf O O Hf O O O O Hf O O Hf Hf O Hf O O O Hf O Hf O O O O O Hf O Hf O O O Hf O O Hf O O Hf Hf O O Hf O O O O Hf Hf O O O O Hf O Hf O O Hf O O O Hf O O O Hf O Hf O O Hf O Al O Ga O O Ga Al O O O O O Ga O O Al Al O Ga", "tags": "11100011111001000110111001011001110001011000001100101011000001110010000121212211121221122211111221212111221211112122221122111122221211222222112111111111111111111111", "positions_angstrom": [[2.388, 4.56, 11.78], [3.789, 4.957, 11.078], [6.461, 7.321, 9.035], [1.159, 3.825, 5.806], [6.919, 7.622, 5.822], [6.469, 1.469, 6.043], [10.097, 4.016, 9.677], [9.344, 2.646, 10.177], [4.639, 10.148, 17.499], [7.763, 0.197, 11.016], [1.875, 8.35, 12.109], [8.874, 3.632, 6.131], [10.361, 4.846, 8.307], [9.633, -0.03, 16.24], [3.841, 4.795, 5.61], [1.033, 4.197, 7.393], [7.846, 0.888, 6.72], [7.161, 1.057, 9.75], [4.689, 9.81, 9.715], [4.77, 3.497, 5.211], [6.174, 3.516, 12.71], [7.513, 4.389, 12.404], [3.766, 9.457, 10.997], [8.081, 8.376, 6.706], [1.217, 0.791, 8.043], [6.478, 1.958, 12.396], [1.856, 8.238, 7.224], [4.946, 9.461, 13.875], [0.328, 0.078, 9.157], [8.982, 2.022, 6.425], [10.392, 9.069, 8.675], [1.483, 10.208, 17.239], [5.584, 8.492, 9.691], [9.696, 7.569, 15.04], [2.26, 1.358, 6.94], [3.602, 4.779, 7.209], [3.718, 9.927, 8.433], [7.15, 0.449, 12.51], [2.317, 4.683, 5.017], [5.855, 10.011, 12.684], [1.831, 4.688, 13.316], [7.567, 8.204, 8.265], [1.594, 2.268, 5.791], [10.159, 4.002, 5.18], [4.715, 6.122, 5.288], [6.066, 3.047, 6.094], [3.8, 6.621, 11.128], [5.554, 0.702, 9.773], [0.318, 7.854, 7.699], [0.245, 6.421, 8.473], [0.979, 10.286, 10.603], [8.157, 9.908, 6.164], [0.928, 0.402, 13.065], [4.162, 3.597, 8.151], [7.712, 2.6, 9.95], [3.452, 8.081, 11.82], [7.372, 3.883, 5.57], [3.384, 2.216, 7.752], [7.768, 0.681, 8.306], [3.17, 9.232, 7.057], [5.41, 7.195, 6.298], [3.922, 4.201, 9.641], [7.047, 6.402, 10.224], [0.756, 9.548, 12.002], [5.585, 6.609, 7.813], [2.811, 0.039, 6.164], [9.694, 2.457, 11.716], [9.612, 7.793, 6.578], [8.996, 4.578, 7.454], [4.389, 8.449, 6.366], [5.712, 3.369, 7.666], [9.456, 6.026, 12.491], [4.278, 10.249, 22.31], [7.046, 7.148, 13.431], [5.751, 10.25, 20.925], [2.971, -0.132, 18.628], [2.986, 8.507, 22.682], [8.271, 6.749, 20.73], [4.351, 1.649, 18.992], [6.988, 8.426, 19.029], [0.476, 1.568, 17.148], [8.274, 3.25, 20.732], [1.51, 8.939, 14.9], [4.279, 3.25, 22.312], [6.863, 5.003, 21.216], [2.195, 8.533, 19.134], [7.632, 3.209, 15.504], [5.746, 6.751, 20.923], [0.18, 1.5, 22.733], [0.179, 8.501, 22.735], [3.811, 2.425, 14.861], [8.439, 4.995, 14.944], [8.301, 3.304, 18.59], [7.164, 1.439, 19.08], [9.462, 5.129, 18.118], [3.025, 10.251, 20.724], [5.426, 8.499, 22.738], [9.56, 8.38, 18.205], [9.531, 3.25, 22.313], [4.3, 7.486, 17.457], [1.612, 5.004, 21.211], [4.176, 2.577, 16.706], [3.834, 0.214, 14.224], [1.867, 1.574, 15.251], [1.616, 1.502, 21.209], [0.495, 6.753, 20.92], [7.22, 5.045, 19.154], [6.866, 1.5, 21.218], [6.754, 3.297, 17.329], [9.707, 1.301, 18.739], [5.864, 8.51, 17.097], [8.206, 6.708, 18.57], [5.751, 3.251, 20.926], [7.345, 7.057, 16.706], [1.615, 8.502, 21.208], [0.5, 10.252, 20.919], [0.177, 5.002, 22.735], [5.424, 5.001, 22.738], [8.166, 0.081, 13.705], [3.167, 3.3, 18.55], [9.528, 6.751, 22.312], [8.277, 10.244, 20.732], [4.106, 4.976, 18.502], [1.343, 6.726, 17.134], [4.995, 4.278, 11.924], [8.61, 10.153, 18.636], [3.023, 3.252, 20.728], [9.533, 10.248, 22.312], [8.237, 5.003, 22.686], [8.24, 1.502, 22.687], [0.414, 8.527, 16.459], [2.983, 5.006, 22.682], [1.452, 3.42, 17.162], [1.796, 1.549, 18.957], [6.864, 8.501, 21.216], [3.019, 6.76, 20.726], [0.498, 3.253, 20.92], [2.987, 1.503, 22.681], [4.276, 6.752, 22.311], [5.427, 1.5, 22.738], [2.959, 6.646, 18.577], [6.698, 1.382, 15.57], [8.237, 8.5, 22.688], [5.784, 1.395, 17.578], [1.677, 4.99, 19.144], [2.042, 0.007, 14.493], [7.278, 10.156, 17.124], [0.672, 5.034, 17.551], [2.981, 4.049, 14.267], [9.838, 1.308, 9.433], [7.634, 6.304, 11.947], [10.398, 1.951, 13.206], [1.321, 6.139, 13.716], [5.753, 3.46, 14.301], [9.002, 2.508, 14.173], [10.005, 8.693, 12.459], [9.227, 2.789, 16.805], [7.968, 6.794, 14.939], [5.804, 9.074, 15.176], [4.146, 8.19, 13.279], [10.478, 7.242, 13.382], [7.988, 0.135, 15.454], [0.567, 3.647, 13.447], [9.242, 4.339, 13.3]]}, "run_times": ["melt and quench of 2 cells with the learned potential PET-MAD, 64 runs (164 atoms): 2,013 to 5,082 s each on 4 vCPUs (AMD EPYC, Intel Xeon).", "r²SCAN relaxation, 128 runs (164 atoms): 107 to 628 s each on 16 vCPUs (AMD EPYC, Intel Xeon).", "HSE06 single point, 4 runs (164 atoms): 346 to 918 s each on 16 vCPUs (AMD EPYC, Intel Xeon)."]}